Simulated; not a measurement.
{"material": "amorphous Sb₂₅As₂₃Ge₁₂Se₄₀", "nominal_atomic_percent": {"As": 23.0, "Ge": 12.0, "Sb": 25.0, "Se": 40.0}, "how_its_cells_were_made": "A learned potential (a NEP) cooled 6 melts of about 100 atoms (starting temperature 1200 K) at 0.7 K/ps, under 0.3 GPa, and another, PET-MAD, annealed them. VASP, in r²SCAN+rVV10 without spin, then relaxed each glass's atoms and volume at 0 K. The melts were cooled under a load, which was chosen to bring six trial glasses near their measured densities. So fast a quench leaves more disorder than a real glass has, and the composition may really crystallise or unmix.", "cell": "Number 6 of 6. One cell's values scatter about the glass's.", "atoms_in_the_cell": {"As": 23, "Ge": 12, "Sb": 25, "Se": 40}, "structure": {"method": "A learned potential's quench, last relaxed in r²SCAN+rVV10 by our DFT code.", "cubic_cell_side_angstrom": 14.273, "positions_angstrom": {"As": [[0.58, 7.13, 11.62], [6.39, 13.89, 12.67], [7.42, 13.47, 4.24], [0.77, 6.62, 14.05], [4.22, 3.86, 8.92], [8.2, 2.94, 12.7], [1.57, 4.31, 13.77], [12.78, 9.55, 12.28], [8.68, 0.6, 13.22], [10.37, 4.11, 13.08], [12.37, 7.26, 11.54], [8.14, 8.29, 12.21], [6.76, 5.31, 0.86], [13.25, 13.29, 11.69], [12.26, 2.47, 12.55], [8.44, 12.63, 6.31], [12.38, 12.51, 13.88], [12.94, 3.57, 10.48], [4.24, 7.87, 13.26], [10.82, 10.76, 12.99], [2.15, 8.03, 6.46], [12.76, 5.91, 0.6], [5.0, 9.96, 0.11]], "Ge": [[2.27, 0.91, 1.86], [10.52, 6.92, 2.97], [13.54, 3.62, 0.06], [3.81, 4.98, 5.89], [13.75, 9.05, 3.09], [0.64, 5.0, 10.44], [9.44, 7.08, 6.17], [8.51, 9.73, 1.81], [7.04, 10.35, 13.02], [0.83, 11.39, 5.02], [5.96, 1.72, 1.45], [6.46, 6.77, 13.18]], "Sb": [[14.08, 11.04, 10.48], [3.27, 0.54, 10.3], [7.39, 10.22, 5.97], [6.07, 4.86, 4.4], [12.34, 3.77, 3.64], [8.34, 3.36, 10.06], [3.06, 10.93, 3.53], [0.34, 3.12, 6.75], [6.67, 13.58, 8.01], [4.64, 6.24, 2.3], [14.05, 1.56, 9.13], [0.08, 0.67, 5.04], [11.7, 5.44, 8.11], [0.46, 13.02, 7.1], [10.69, 12.69, 11.09], [14.16, 10.6, 0.32], [3.21, 12.65, 13.57], [6.58, 7.75, 10.02], [8.25, 1.66, 4.81], [11.47, 1.34, 7.77], [3.72, 11.18, 7.91], [5.08, 3.53, 14.05], [9.72, 13.11, 2.9], [11.76, 12.78, 6.93], [2.95, 3.85, 1.75]], "Se": [[4.31, 8.7, 11.02], [3.98, 9.27, 5.47], [2.51, 0.5, 4.25], [5.57, 2.32, 3.76], [13.86, 5.72, 2.74], [8.32, 1.15, 1.28], [9.28, 9.14, 7.36], [2.78, 3.92, 10.82], [10.23, 4.47, 2.37], [0.11, 9.14, 5.68], [7.04, 11.99, 11.29], [1.62, 10.64, 12.64], [8.9, 5.27, 7.55], [11.89, 7.8, 9.25], [0.47, 5.74, 8.23], [4.41, 13.34, 6.68], [13.32, 11.54, 3.46], [8.26, 11.63, 0.38], [7.15, 1.75, 7.17], [11.51, 11.2, 9.11], [9.61, 10.49, 3.78], [8.26, 7.24, 4.13], [10.05, 1.31, 9.94], [1.92, 8.98, 2.34], [9.73, 8.0, 0.81], [6.17, 5.42, 11.2], [6.15, 10.41, 8.4], [4.6, 14.08, 1.65], [6.17, 9.13, 2.11], [5.81, 1.17, 10.94], [3.41, 12.28, 10.38], [2.01, 6.2, 4.89], [11.76, 6.67, 5.74], [2.22, 0.66, 12.66], [10.86, 0.47, 4.58], [9.95, 5.22, 10.98], [3.04, 2.84, 6.91], [1.53, 12.6, 1.34], [4.29, 6.08, 7.98], [13.23, 2.06, 1.84]]}}, "density": {"method": "The volume that VASP's r²SCAN+rVV10 gave after the learned potential's quench.", "known_error": "It was about 4% under the measured density in 32 chalcogenide glasses and films.", "g_per_cm3": 5.02}, "thermal_conductivity": {"method": "Calculated by the harmonic theory of Allen and Feldman, in r²SCAN+rVV10 without spin, by our plane-wave PAW DFT code. That relaxed the cell's atoms again at its volume, to 0.003 eV/Å, and found its force constants by perturbation theory, at 300 eV and Γ. They were interpolated to 4×4×4 wavevectors, with the long-ranged forces of the Born charges. A mode's diffusivity sums its couplings to the others by the heat flux, and we gave that sum's delta function a Gaussian's standard deviation of 0.39 meV, which is four spacings of the lower half of the modes. The modes have Bose–Einstein statistics, and the structure is frozen at every temperature. Anharmonicity, the long free paths of sound waves, any electrons' heat and a film's interfaces are left out.", "known_error": "It usually reads low, and it failed its check on changes. For about 35 chalcogenide glasses and films at room temperature, it gave a median of about 0.75 of the measured value, and 0.6 to 1.15 for eight in ten. Most bulk selenides read about 0.7, as did Ge₂Sb₂Te₅, the best-measured film, while one laboratory's films and two Te-rich glasses mostly read high. It followed the changes among bulk Ge–Ga–Se glasses, but among like tellurides it did worse than assuming none. Other temperatures are unchecked, and many such glasses soften or crystallise below 600 K.", "at_300_k_w_per_m_k": 0.147, "along_x_y_and_z_at_300_k_w_per_m_k": [0.129, 0.143, 0.168], "by_temperature_w_per_m_k": {"100 K": 0.134, "150 K": 0.141, "200 K": 0.144, "250 K": 0.146, "300 K": 0.147, "400 K": 0.148, "500 K": 0.148, "600 K": 0.148}}, "dielectric_response": {"method": "Perturbation theory in r²SCAN+rVV10 by our DFT code, on one shifted k-point, with the ions' part from the harmonic modes at Γ. One soft mode can dominate that part in a cell.", "known_error": "These weren't checked against measurements, and defect levels in a quenched cell's gap can inflate them. In 99 chalcogenide cells the electronic constant was a median 6% above that of a method in VASP, and the static one 9%. In this cell, the program warned that the k-points may be too few for this response.", "electronic_dielectric_constant": 11.9, "static_dielectric_constant": 25.7, "mean_born_charges_e": {"As": 0.01, "Ge": 2.26, "Sb": 2.04, "Se": -1.96}}, "run_times": ["r²SCAN+rVV10 relaxation, perturbation theory with a field and Allen–Feldman sums in our DFT code (100 atoms): 1,048 s on 16 vCPUs (AMD EPYC)."]}